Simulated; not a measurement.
{"formula": "GeO2", "space_group": "P4_2/mnm", "property": "a dopant's or impurity's charge states, levels and formation energy", "of": {"defect": "interstitial P"}, "series": ["Guests between the atoms in GeO2 (P4_2/mnm)", "P between the atoms in different crystals"], "results": {"r²SCAN": {"method": {"name": "r²SCAN supercell at one k-point, searched from several starting structures in PBEsol, corrected for its size, and set against HSE06's band edges, with the energies of the states that are stable or nearly so from a larger supercell of 234 atoms", "program": "VASP 6.6.1 for the supercells and the alignment of the band edges, and our DFT code for the host's permittivities, gap in HSE06 and competing phases, with our own scripts for the search, the relaxations and the size correction", "known_error": "As it's run here, against 10 measured levels of interstitials (all in Si or Ge), this method was 0.08 eV off on average, or 7% of the gap (18% at worst), where guessing mid-gap is 27% off. Any that it didn't find in the gap (2) count as at its edge. That passed our mark. The tests of the method as it's run here weren't blind: the calculation, and our rules for which values count, were refined after results on those cases had been seen, though nothing was fitted to them. Formation energies were checked only for 8 interstitial 3d metals in Si, and were 0.43 eV (16%) from measured ones on average, and mostly too low.", "formation_energies": "They are VASP's, all lowered by 0.51 eV, which is our DFT code's difference from it on single points at a charge of +5, each with its own elements. That is because VASP's PAW files here are lighter. At a charge of +3 the shifted energy still lies about 0.11 eV below our DFT code's. The codes' difference can change with the guest's valence and bonds, so at another charge most of that shift may not apply."}, "values": {"host_band_gap_in_HSE06_eV": 3.76, "stable_charges": [5, 3, 2, 1, 0], "transition_levels": [{"charges": "+5/+3", "above_valence_band_eV": 1.89, "below_conduction_band_eV": 1.87}, {"charges": "+3/+2", "rests_on": "a hydrogen-like model with r²SCAN's band mass", "above_valence_band_eV": 3.56, "below_conduction_band_eV": 0.2, "kind": "shallow donor"}, {"charges": "+2/+1", "rests_on": "a hydrogen-like model with r²SCAN's band mass", "above_valence_band_eV": 3.67, "below_conduction_band_eV": 0.09, "kind": "shallow donor"}, {"charges": "+1/0", "rests_on": "a hydrogen-like model with r²SCAN's band mass", "above_valence_band_eV": 3.73, "below_conduction_band_eV": 0.02, "kind": "shallow donor"}], "formation_energy_with_fermi_level_at_valence_band_top_eV": {"+5": -7.46, "+4": -4.79, "+3": -3.69, "+2": -0.13, "+1": 3.53, "0": 7.27}, "formation_energy_with_fermi_level_in_mid_gap_eV": 1.93, "growth_for_these_energies": {"chemical_potentials_from_elements_at_0_K_eV": {"P": 0.0}}}, "bader_charges": {"method": "Bader's partition of r²SCAN's density in our DFT code, on VASP's structures and spins, in units of e. They are usually much smaller than formal charges.", "by_the_cell's_charge": {"+5": {"guest": 3.87, "nearest_neighbours": [{"element": "O", "count": 4, "mean_charge": -1.47, "in_the_perfect_crystal": -1.3}]}, "+3": {"guest": 2.69, "nearest_neighbours": [{"element": "O", "count": 3, "mean_charge": -1.48, "in_the_perfect_crystal": -1.3}]}}}, "second_code": {"method": "Our DFT code repeated the stable states in r²SCAN as single points on VASP's structures and spins, with its own PAW files and its own energies of the elements. It then searched each for a lower electronic state, with the spin free and the atoms held. The structures, the band edges, any change in a larger supercell and any hydrogen-like estimate are taken from the first calculation, so those aren't checked.", "levels_above_valence_band": {"(+5/+3)": {"VASP_eV": 1.89, "dft_eV": 1.94, "difference_as_percent_of_the_gap": 1.4}}, "formation_energy_from_the_elements_in_mid_gap": {"dft_eV": 1.93, "difference_as_percent": -20.8}, "search_by_charge": {"+5": "It found no state more than 0.05 eV lower.", "+3": "It found no state more than 0.05 eV lower."}}}, "HSE06": {"method": {"name": "HSE06 supercell at one k-point, with the atoms relaxed from where r²SCAN left them after a search in PBEsol, and corrected for its size, with r²SCAN's changes of energy in a larger supercell of 234 atoms", "program": "Our DFT code, after the semilocal runs in VASP 6.6.1, with our own scripts for the search, the relaxations and the size correction", "known_error": "As it's run here, against 9 measured levels of interstitials (all in Si or Ge), this method was 0.13 eV off on average, or 12% of the gap (28% at worst), where guessing mid-gap is 26% off. Any that it didn't find in the gap (2) count as at its edge. That missed our pass mark, since it lacked over a fifth of the levels. It gave no value for 1 more. The tests of the method as it's run here weren't blind: the calculation, and our rules for which values count, were refined after results on those cases had been seen, though nothing was fitted to them."}, "values": {"host_band_gap_eV": 3.78, "stable_charges": [5, 3, 2, 1, 0], "transition_levels": [{"charges": "+5/+3", "above_valence_band_eV": 2.08, "below_conduction_band_eV": 1.7}, {"charges": "+3/+2", "rests_on": "a hydrogen-like model with r²SCAN's band mass", "above_valence_band_eV": 3.58, "below_conduction_band_eV": 0.2, "kind": "shallow donor"}, {"charges": "+2/+1", "rests_on": "a hydrogen-like model with r²SCAN's band mass", "above_valence_band_eV": 3.69, "below_conduction_band_eV": 0.09, "kind": "shallow donor"}, {"charges": "+1/0", "rests_on": "a hydrogen-like model with r²SCAN's band mass", "above_valence_band_eV": 3.75, "below_conduction_band_eV": 0.02, "kind": "shallow donor"}]}}, "DD-RSH-CAM": {"method": {"name": "DD-RSH-CAM supercell at one k-point, with the atoms relaxed from where r²SCAN left them after a search in PBEsol, and corrected for its size, with r²SCAN's changes of energy in a larger supercell of 234 atoms", "program": "Our DFT code, after the semilocal runs in VASP 6.6.1, with our own scripts for the search, the relaxations and the size correction", "known_error": "As it's run here, against 9 measured levels of interstitials (all in Si or Ge), this method was 0.23 eV off on average, or 20% of the gap (54% at worst), and mostly too high, where guessing mid-gap is 26% off. Any that it didn't find in the gap (2) count as at its edge. That missed our pass mark, since it lacked over a fifth of the levels. It gave no value for 1 more. The tests of the method as it's run here weren't blind: the calculation, and our rules for which values count, were refined after results on those cases had been seen, though nothing was fitted to them."}, "values": {"host_band_gap_eV": 5.19, "stable_charges": [5, 3, 2, 1, 0], "transition_levels": [{"charges": "+5/+3", "above_valence_band_eV": 3.14, "below_conduction_band_eV": 2.06}, {"charges": "+3/+2", "rests_on": "a hydrogen-like model with r²SCAN's band mass", "above_valence_band_eV": 4.99, "below_conduction_band_eV": 0.2, "kind": "shallow donor"}, {"charges": "+2/+1", "rests_on": "a hydrogen-like model with r²SCAN's band mass", "above_valence_band_eV": 5.11, "below_conduction_band_eV": 0.09, "kind": "shallow donor"}, {"charges": "+1/0", "rests_on": "a hydrogen-like model with r²SCAN's band mass", "above_valence_band_eV": 5.17, "below_conduction_band_eV": 0.02, "kind": "shallow donor"}]}}}, "formation_energy_from_the_elements_in_mid_gap": {"about": "The guest comes from its element at 0 K, and any atom that it replaces returns to its own, so no compound limits their chemical potentials. The Fermi level is in the middle of HSE06's gap, and each method has its own lowest charge there. The elements have r²SCAN's structures and magnetic orders in each method, but for weak moments and moves worth under 0.05 eV, and any change that r²SCAN found in a larger supercell is added in each. Unless it's noted otherwise, the r²SCAN and rev-vdW-DF2 values are VASP's, shifted by our DFT code's difference from it on single points in r²SCAN. The HSE06 value comes from the same code and supercells as its levels, with no dispersion forces. The rev-vdW-DF2 value comes from single points in VASP on r²SCAN's structures and spins, at each charge within 0.5 eV of the lowest in r²SCAN. HSE06's and rev-vdW-DF2's formation energies haven't been checked against measurements. The shift of VASP's values is 0.51 eV downwards.", "r²SCAN": {"program": "VASP, shifted towards our DFT code", "charge": 5, "energy_eV": 1.93}, "HSE06": {"program": "our DFT code", "charge": 5, "energy_eV": 1.42, "by_charge_with_fermi_level_at_valence_band_top_eV": {"+5": -8.02, "+3": -3.86}}, "rev-vdW-DF2": {"program": "VASP, shifted towards our DFT code", "charge": 5, "energy_eV": 1.92}, "agreement": {"on_the_sign": "they agree", "spread_eV": 0.51, "spread_as_percent_of_the_mean_size": 29}}, "explaining_quantities": {"about": "These are for the first supercell, and the charges that came out stable, except those whose energy is only an estimate. Each functional relaxes from the last one's structure, and stops once it's predicted to gain under 8 meV more (16 in r²SCAN, after its first step), so distances may be a few hundredths of an Å off its own minimum, or still the last one's. One k-point can split bonds that should be equal, by as much as 6% for a soft centre in a narrow gap, and so a splitting of that size doesn't show a real distortion. A guest's move off its site may be false too. Orbitals are Kohn–Sham ones at the supercell's one k-point, which misses the band edges, and count from that functional's own valence-band top with no correction for the cell's charge, so they aren't transition levels. The nearest atoms needn't all be bonded.", "host_band_edges_on_r²SCAN's_structure_with_the_mean_potentials_aligned": {"r²SCAN": {"valence_band_top_eV": 0.0, "conduction_band_bottom_eV": 2.48}, "HSE06": {"valence_band_top_eV": -0.94, "conduction_band_bottom_eV": 2.82}}, "host_static_permittivity_in_r²SCAN_principal_values": [10.5, 14.3, 14.3], "r²SCAN": {"moments_and_shares": "within VASP's atomic spheres", "by_charge": {"+5": {"nearest_atoms_Å": {"O": [1.52, 1.54, 1.54, 1.63]}, "largest_move_of_a_host_atom_Å": 1.78, "the_cell's_moment_μB": 0, "highest_filled_orbital": {"eV": -0.34, "percent_on_the_guest": 0}, "lowest_empty_orbital": {"eV": 3.24, "percent_on_the_guest": 0}}, "+3": {"nearest_atoms_Å": {"O": [1.55, 1.57, 1.57], "Ge": [2.15]}, "largest_move_of_a_host_atom_Å": 1.29, "the_cell's_moment_μB": 0, "highest_filled_orbital": {"eV": 0.14, "percent_on_the_guest": 16}, "lowest_empty_orbital": {"eV": 3.46, "percent_on_the_guest": 1}}}}, "HSE06": {"moments_and_shares": "Hirshfeld's and Voronoi's, in our DFT code", "by_charge": {"+5": {"nearest_atoms_Å": {"O": [1.52, 1.54, 1.54, 1.59]}, "largest_move_of_a_host_atom_Å": 1.57, "the_cell's_moment_μB": 0, "highest_filled_orbital": {"eV": -0.3, "percent_on_the_guest": 0}, "lowest_empty_orbital": {"eV": 4.64, "percent_on_the_guest": 1}}, "+3": {"nearest_atoms_Å": {"O": [1.55, 1.56, 1.56], "Ge": [2.14]}, "largest_move_of_a_host_atom_Å": 1.31, "the_cell's_moment_μB": 0, "highest_filled_orbital": {"eV": 0.36, "percent_on_the_guest": 22}, "lowest_empty_orbital": {"eV": 4.8, "percent_on_the_guest": 1}}}}, "DD-RSH-CAM": {"moments_and_shares": "Hirshfeld's and Voronoi's, in our DFT code", "by_charge": {"+5": {"nearest_atoms_Å": {"O": [1.51, 1.53, 1.53, 1.58]}, "largest_move_of_a_host_atom_Å": 1.54, "the_cell's_moment_μB": 0, "highest_filled_orbital": {"eV": -0.29, "percent_on_the_guest": 0}, "lowest_empty_orbital": {"eV": 6.16, "percent_on_the_guest": 1}}, "+3": {"nearest_atoms_Å": {"O": [1.54, 1.55, 1.55], "Ge": [2.14]}, "largest_move_of_a_host_atom_Å": 1.32, "the_cell's_moment_μB": 0, "highest_filled_orbital": {"eV": 0.66, "percent_on_the_guest": 24}, "lowest_empty_orbital": {"eV": 6.33, "percent_on_the_guest": 1}}}}}, "structure": {"host": {"relaxed_in": "r²SCAN", "relaxed_by": "our DFT code", "cell": {"a": 4.412, "c": 2.87}, "sites": [["Ge", "2a", 0, 0, 0], ["O", "4f", 0.3061, 0.3061, 0]], "starting_structure": "a measured one from the Crystallography Open Database"}, "defect_in_r²SCAN": {"supercell_vectors_Å": [[0.0, 8.823, -5.74], [8.823, 0.0, -5.74], [-8.823, 0.0, -5.74]], "the_16_nearest_atoms_from_the_guest_by_charge_Å": {"+5": [["O", 0.08, 1.52, 0.0], ["O", 0.54, -0.55, -1.33], ["O", 0.54, -0.55, 1.33], ["O", -1.39, -0.84, 0.0], ["Ge", -0.79, -2.11, 1.53], ["Ge", -0.78, -2.11, -1.53], ["O", -2.06, 1.15, -1.42], ["O", -2.07, 1.15, 1.42], ["O", 0.06, -2.78, 0.0], ["O", 2.73, -1.26, 0.0], ["O", 2.44, 1.17, 1.41], ["O", 2.44, 1.18, -1.42], ["Ge", -0.79, 2.58, 1.5], ["Ge", -0.79, 2.58, -1.5], ["Ge", -3.08, 0.41, 0.0], ["Ge", 3.25, 0.4, -0.01]], "+3": [["O", -0.67, 1.39, 0.0], ["O", -0.15, -0.7, -1.39], ["O", -0.15, -0.7, 1.39], ["Ge", 2.11, 0.4, 0.0], ["O", -2.16, -1.15, 0.0], ["O", 2.33, -1.35, 0.0], ["O", 1.83, 1.11, -1.64], ["O", 1.83, 1.11, 1.64], ["O", -0.53, -2.93, 0.0], ["Ge", -1.45, -2.16, -1.46], ["Ge", -1.45, -2.16, 1.46], ["Ge", 0.89, 0.17, 2.94], ["Ge", 0.89, 0.17, -2.94], ["Ge", -1.43, 2.39, -1.5], ["Ge", -1.43, 2.39, 1.5], ["O", -2.71, 1.0, 1.44]]}}}, "notes": {"on all the methods": ["Charges from +5 to −3 were calculated, in a supercell of 96 atoms whose images lie 10.5 Å apart. There, at one mean-value k-point, away from Γ, VASP relaxed 81 defect structures with PBEsol, and then, with r²SCAN, the best at each charge that the defect held. A relaxation stops, often at its first step in the second functional, once it is predicted to gain under 4 meV more in the first or 8 meV in the second (16 after its first step), and that gain is counted. One that runs out of steps may have up to 50 meV left. The size correction (after Kumagai and Oba) uses a static permittivity of 10.5 to 14.3 by axis. Of the structures in PBEsol, 36 began from random places, at charges of +5, +3 and +1, and five of these came to no usable end. Where PBEsol left other forms near the best there, the lowest few were relaxed in r²SCAN too. Last, seven in PBEsol began from the best structure of a nearby charge, which led to a lower state at a charge of +3. That stage, with its finds carried to nearby charges, lowered the first supercell's own state by 0.21 eV at +3.", "Only its likeliest places and some random ones were calculated, so a lower one may have been missed.", "A guest that takes a host atom's site, and leaves that atom between the others, can count as this defect too, but the search often misses such forms. The values aren't compared with those of the two as separate defects, which may cost less.", "Only the nearest neighbours are listed, so longer bonds may be left out.", "Every value leaves out spin–orbit coupling, which in r²SCAN hardly changes the host's gap.", "The host was relaxed with its symmetry kept. On a coarser k-mesh that both codes took, VASP's gap with the supercell's PAW files differs from our DFT code's in HSE06 by −0.042 eV (−1.1%), and in DD-RSH-CAM by −0.134 eV (−2.6%). The conduction-band bottom is set by our DFT code's gap, so depths below it from VASP's cells would change by as much against VASP's own.", "DD-RSH-CAM's share of exact exchange comes from the electronic permittivity in r²SCAN, and wasn't made self-consistent. Fitted to the screening in the random-phase approximation on r²SCAN's bands, its inverse range is 1.53 Å⁻¹.", "The search can still miss a lower structure. In 91 settled defects of a random sample, twelve further random starting structures at each charge that they held lowered the least energy at some Fermi level by over 0.1 eV in 11, in r²SCAN's first supercell. The median of those falls was 0.4 eV (17% of the gap), and the largest 1.9 eV. Counting unstable charges too, 27 of 424 states fell by over 0.1 eV. This record's values include no such further random structures.", "At a charge of +3, the search's last stage replaced its earlier state, for a gain of under 0.5 eV. That earlier state could still be the lower in a larger supercell or a hybrid.", "To scale any error here, 0.1 eV is 2.7% of this crystal's gap in HSE06. The tests and other runs of ours that the methods' notes cite mostly used earlier builds of the programs."], "on r²SCAN": ["Aligned by the mean electrostatic potential, HSE06's valence-band top lies 0.94 eV below r²SCAN's, and its conduction-band bottom 0.34 eV above r²SCAN's, whose gap is 2.48 eV with the supercell's settings. Unless it is said below, a deep level stays put while those edges move, so its depth changes by that edge's shift.", "With r²SCAN, VASP also relaxed the states that are stable or nearly so in a larger supercell, of 234 atoms whose images lie 13.5 Å apart, and corrected them likewise. That changed their energies by −0.29 eV at +5, −0.15 eV at +4 and −0.10 eV at +3. The results include those changes, while the structures are the first cell's. Any other charge takes the change of the nearest one that was repeated. Counting from the valence-band top, the first cell alone gave (+5/+3) at 1.79 eV; (+3/+2) shallow, about 0.2 eV from the conduction-band bottom by a hydrogen-like model; (+2/+1) shallow, about 0.087 eV from the conduction-band bottom by a hydrogen-like model; (+1/0) shallow, about 0.022 eV from the conduction-band bottom by a hydrogen-like model. A still larger cell might move the formation energy by up to as much again, either way.", "The level (+5/+3) takes more than one electron at once (negative U), and there the charge +4 lies 0.78 eV higher. The level (+3/+2) is shallow: no deeper state of its electron was found by a search that began in PBEsol, and a hydrogen-like model with a calculated band mass of 0.27 free-electron masses binds it by roughly 0.2 eV. The level (+2/+1) is shallow: no deeper state of its electron was found by a search that began in PBEsol, and a hydrogen-like model with a calculated band mass of 0.27 free-electron masses binds it by roughly 0.087 eV. The level (+1/0) is shallow: no deeper state of its electron was found by a search that began in PBEsol, and a hydrogen-like model with a calculated band mass of 0.27 free-electron masses binds it by roughly 0.022 eV.", "At a charge of +3, it has 3 O at 1.56 Å, and one Ge atom has moved 1.3 Å away from it. At a charge of +5, it has 4 O at 1.52 to 1.63 Å, and one Ge atom has moved 1.8 Å away from it.", "At a charge of +1 it or the atoms near it can rearrange, but the best such structure that was found misses being stable by 0.65 eV where it comes nearest: it has 3 O at 1.73 to 1.78 Å, and one Ge atom has moved 1.0 Å away from it.", "At a charge of +5 at least one starting structure didn't settle, or moved atoms too far out for this cell, and is left out. At a charge of +5 the correction for the cell's size is 4.6 eV. It takes the charge as a point, and hasn't been tested here at so high a charge, so what rests on that state is less sure than usual.", "With the Fermi level at the valence-band top, the formation energy is 12.45 eV at a charge of −1. By these runs that charge is never stable, and in a larger cell the defect may not keep it.", "The size correction reaches 4.6 eV in the first supercell, so the energy at a charge of +5, +4 and +3 is less sure. HSE06 often makes so wide a gap too narrow, by a few tenths of an eV or, in the widest, by over 2 eV, so levels may lie further from one edge or both than is given, and one just inside the true gap may be missed. The edges' error also passes into the formation energies of charged states, and of those with a shallow or localised carrier.", "The formation energies count from the elements at 0 K, and not from a real growth, since a compound that limits that is held out so that predictions can be checked on it. So they don't tell how readily the defect forms, and may be below zero."], "on HSE06": ["Our DFT code then relaxed the perfect cell and seven of the defect's structures in HSE06, on the same lattice. The perfect cell's atoms moved by up to 0.01 Å, which gained 0.04 eV, and the defect's structures were given the same moves beforehand. The valence-band top and the gap of 3.78 eV are HSE06's by our DFT code for the crystal's own cell, whose atoms were relaxed likewise, but on a k-mesh and with its symmetry kept. That widened the gap by 0.02 eV.", "At each structure's end our DFT code searched for a lower electronic state, with the net spin free. The atoms were held in that search, so it can miss a state that is lower only once they have moved. For the states that count it found none more than 0.03 eV lower.", "With r²SCAN, VASP also relaxed the states that are stable or nearly so in a larger supercell, of 234 atoms whose images lie 13.5 Å apart, and corrected them likewise. That changed their energies by −0.29 eV at +5, −0.15 eV at +4 and −0.10 eV at +3. HSE06 wasn't run in that cell, and its energies at those charges are given the same changes. Any other charge takes the change of the nearest one that was repeated.", "As the Fermi level rises through the gap, the defect's charge goes from +5 to +3, then +2, then +1, then 0. (+5/+3) lies 2.08 eV above the valence-band top and 1.70 eV below the conduction-band bottom. It takes more than one electron at once (negative U), and there the charge +4 lies 0.96 eV higher. (+3/+2) is shallow: no deeper state of its electron was found, and a hydrogen-like model with a calculated band mass of 0.27 free-electron masses binds it by roughly 0.2 eV. (+2/+1) is shallow: no deeper state of its electron was found, and a hydrogen-like model with a calculated band mass of 0.27 free-electron masses binds it by roughly 0.087 eV. (+1/0) is shallow: no deeper state of its electron was found, and a hydrogen-like model with a calculated band mass of 0.27 free-electron masses binds it by roughly 0.022 eV. No negative state was found to be stable in the gap (though the crossing (+3/−1) lies only 0.27 eV inside the conduction band).", "Counting from the valence-band top, the study from r²SCAN's energies, in HSE06's gap of 3.76 eV on r²SCAN's structure, has (+5/+3) at 1.89 eV; (+3/+2) shallow, about 0.2 eV from the conduction-band bottom by a hydrogen-like model; (+2/+1) shallow, about 0.087 eV from the conduction-band bottom by a hydrogen-like model; (+1/0) shallow, about 0.022 eV from the conduction-band bottom by a hydrogen-like model.", "At a charge of +3, it has 3 O at 1.56 Å, and one Ge atom has moved 1.3 Å away from it. At a charge of +5, it has 4 O at 1.52 to 1.59 Å, and one Ge atom has moved 1.6 Å away from it.", "In HSE06 some of the charge is in a band at a charge of +2, so that state is left out.", "The defect's own relaxation in HSE06 gained 0.16 eV at +5, 0.06 eV at +4, 0.06 eV at +3, 0.03 eV at +1, 0.05 eV at 0 and 0.08 eV at −1.", "At a charge of +5 at least one starting structure didn't settle, or moved atoms too far out for this cell, and is left out. At a charge of +5 the correction for the cell's size is 3.2 eV. It takes the charge as a point, and hasn't been tested here at so high a charge, so what rests on that state is less sure than usual.", "These further numbers aren't settled. A state at a charge of +2 isn't counted, since some of the charge is in a band. If it is counted, then by HSE06's own states, at +5, +4, +3, +2, +1, 0 and −1, (+3/+2) lies 0.38 eV inside the conduction band. The energy of so spread an electron depends on the cell. At its one k-point, the perfect crystal's lowest empty level lies 1.06 eV above the conduction-band bottom, and the electron gains up to 0.15 eV by exchange with itself.", "A shallow level's depth isn't the hybrid's own, since the model takes the mass and permittivity that the study in r²SCAN used. HSE06 often makes so wide a gap too narrow, by a few tenths of an eV or, in the widest, by over 2 eV, so levels may lie further from one edge or both than is given, and one just inside the true gap may be missed."], "on DD-RSH-CAM": ["Our DFT code then relaxed the perfect cell and seven of the defect's structures in DD-RSH-CAM, on the same lattice. The perfect cell's atoms moved by up to 0.01 Å, which gained 0.12 eV, and the defect's structures were given the same moves beforehand. The valence-band top and the gap of 5.19 eV are DD-RSH-CAM's by our DFT code for the crystal's own cell, whose atoms were relaxed likewise, but on a k-mesh and with its symmetry kept. That widened the gap by 0.04 eV. DD-RSH-CAM's share of exact exchange falls from 100% at short range to 25% at long range, which is the inverse of the crystal's electronic permittivity, and is half way between at 0.3 Å.", "At each structure's end our DFT code searched for a lower electronic state, with the net spin free. The atoms were held in that search, so it can miss a state that is lower only once they have moved. For the states that count it found none more than 0.03 eV lower.", "With r²SCAN, VASP also relaxed the states that are stable or nearly so in a larger supercell, of 234 atoms whose images lie 13.5 Å apart, and corrected them likewise. That changed their energies by −0.29 eV at +5, −0.15 eV at +4 and −0.10 eV at +3. DD-RSH-CAM wasn't run in that cell, and its energies at those charges are given the same changes. Any other charge takes the change of the nearest one that was repeated.", "As the Fermi level rises through the gap, the defect's charge goes from +5 to +3, then +2, then +1, then 0. (+5/+3) lies 3.14 eV above the valence-band top and 2.06 eV below the conduction-band bottom. It takes more than one electron at once (negative U), and there the charge +4 lies 1.07 eV higher. (+3/+2) is shallow: no deeper state of its electron was found, and a hydrogen-like model with a calculated band mass of 0.27 free-electron masses binds it by roughly 0.2 eV. (+2/+1) is shallow: no deeper state of its electron was found, and a hydrogen-like model with a calculated band mass of 0.27 free-electron masses binds it by roughly 0.087 eV. (+1/0) is shallow: no deeper state of its electron was found, and a hydrogen-like model with a calculated band mass of 0.27 free-electron masses binds it by roughly 0.022 eV. No negative state was found to be stable in the gap (though −1 misses by only 0.17 eV).", "Counting from the valence-band top, the study from r²SCAN's energies, in HSE06's gap of 3.8 eV, has (+5/+3) at 1.89 eV; (+3/+2) shallow, about 0.2 eV from the conduction-band bottom by a hydrogen-like model; (+2/+1) shallow, about 0.087 eV from the conduction-band bottom by a hydrogen-like model; (+1/0) shallow, about 0.022 eV from the conduction-band bottom by a hydrogen-like model. That puts (+5/+3) 1.87 eV below HSE06's conduction-band bottom.", "At a charge of +3, it has 3 O at 1.55 Å, and one Ge atom has moved 1.3 Å away from it. At a charge of +5, it has 4 O at 1.51 to 1.58 Å, and one Ge atom has moved 1.5 Å away from it.", "At a charge of −1 it can rearrange, but the best such structure that was found misses being stable by 0.17 eV where it comes nearest: it has 1 O at 1.57 Å, and one O atom has moved 1.0 Å away from it.", "In DD-RSH-CAM some of the charge is in a band at a charge of +2, so that state is left out.", "The defect's own relaxation in DD-RSH-CAM gained 0.35 eV at +5, 0.15 eV at +4, 0.14 eV at +3, 0.09 eV at +1, 0.17 eV at 0 and 0.20 eV at −1.", "At a charge of +5 at least one starting structure didn't settle, or moved atoms too far out for this cell, and is left out. At a charge of +5 the correction for the cell's size is 3.2 eV. It takes the charge as a point, and hasn't been tested here at so high a charge, so what rests on that state is less sure than usual.", "These further numbers aren't settled. A state at a charge of +2 isn't counted, since some of the charge is in a band. If it is counted, then by DD-RSH-CAM's own states, at +5, +4, +3, +2, +1, 0 and −1, (+3/+2) lies 0.15 eV inside the conduction band. The energy of so spread an electron depends on the cell. At its one k-point, the perfect crystal's lowest empty level lies 1.17 eV above the conduction-band bottom, and the electron gains up to 0.46 eV by exchange with itself.", "A shallow level's depth isn't the hybrid's own, since the model takes the mass and permittivity that the study in r²SCAN used. In our tests on oxides of Zn, Cd or main-group metals, DD-RSH-CAM's gap was usually wider than the measured one, in nine of them by 0.7 eV on average. So this gap may be too wide, and levels may lie nearer one edge or both than is given."]}, "run_times": ["HSE06 single point, with a search for lower states, in our DFT code (96 atoms): 311 s on 8 vCPUs (AMD EPYC).", "HSE06 relaxation, with a search for lower states, in our DFT code, 8 runs (96 to 97 atoms): 208 to 3,730 s each on 8 vCPUs (AMD EPYC, Intel Xeon).", "HSE06 band edges of the host in our DFT code (6 atoms): 5 s on 16 vCPUs (AMD EPYC).", "HSE06 relaxation of the host's own cell in our DFT code (6 atoms): 18 s on 8 vCPUs (AMD EPYC).", "HSE06 band edges of the host in our DFT code (6 atoms): 11 s on 8 vCPUs (AMD EPYC).", "DD-RSH-CAM single point, with a search for lower states, in our DFT code (96 atoms): 430 s on 8 vCPUs (AMD EPYC).", "DD-RSH-CAM relaxation, with a search for lower states, in our DFT code, 8 runs (96 to 97 atoms): 293 to 4,919 s each on 8 vCPUs (AMD EPYC, Intel Xeon).", "DD-RSH-CAM band edges of the host in our DFT code (6 atoms): 8 s on 16 vCPUs (AMD EPYC).", "DD-RSH-CAM relaxation of the host's own cell in our DFT code (6 atoms): 23 s on 8 vCPUs (AMD EPYC).", "DD-RSH-CAM band edges of the host in our DFT code (6 atoms): 26 s on 8 vCPUs (AMD EPYC).", "HSE06 single point of a reference in our DFT code (4 atoms): 20 s on 8 vCPUs (AMD EPYC).", "r²SCAN single point, with a search for lower states, in our DFT code, 3 runs (96 to 97 atoms): 45 to 98 s each on 8 vCPUs (AMD EPYC, Intel Xeon).", "r²SCAN single point of a reference in our DFT code (4 atoms): 3 s on 8 vCPUs (AMD EPYC)."]}